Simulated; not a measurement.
{"formula": "CaZn2", "space_group": "Imma", "property": "relaxed structure and ground state", "method": {"name": "r²SCAN", "program": "dft", "in_general": "The crystal is relaxed with density functional theory in a plane-wave PAW code, using r²SCAN, a meta-GGA functional, with spin. DFT starts from a learned potential's guess (PET-MAD or PET-OMat) where that lies near the starting structure, and from the starting structure too where the guess goes far. A few collinear magnetic orders are tried wherever a moment survives, and the relaxation keeps the starting symmetry unless such an order lowers it. All this is at 0 K, for perfectly ordered crystals, without zero-point energy, spin–orbit coupling, a Hubbard U or long-range dispersion forces."}, "structure": {"cell": {"a": 4.536, "b": 7.329, "c": 7.44}, "sites": [["Ca", "4e", 0, 0.25, 0.0516], ["Zn", "8h", 0, 0.0636, 0.6636]], "relaxed_in": "r²SCAN", "starting_structure": "a calculated one from the Materials Project", "before_relaxation": {"space_group": "Imma", "cell": {"a": 4.549, "b": 7.343, "c": 7.431}, "sites": [["Ca", "4e", 0, 0.25, 0.0527], ["Zn", "8h", 0, 0.0642, 0.6635]]}}, "values": {"volume_Å3_per_atom": 20.61, "density_g_per_cm3": 4.59, "formation_energy_eV_per_atom": -0.318, "cohesive_energy_eV_per_atom": 1.99, "band_gap_eV": 0.0, "magnetic_order": "none"}, "notes_on_the_results": {"notes": ["Relaxed CaZn₂: space group Imma, 6 atoms in the primitive cell, 20.61 Å³ per atom, 4.59 g/cm³", "Neighbours: Ca has 12 Zn at 3.09 to 3.33 Å and 4 Ca (2 at 3.72 and 2 at 3.74 Å). Zn has 4 Zn (3 at 2.61 and 1 at 2.73 Å) and 6 Ca at 3.09 to 3.33 Å.", "Formation energy: −0.318 eV per atom, from fcc Ca (space group Fm-3m) and hcp Zn (space group P6_3/mmc).", "Magnetism: no moments. No lower state came from starting with parallel or opposed spins.", "Band gap (r²SCAN): none, so it is a metal. The density of states at the Fermi level, averaged over about 0.1 eV, is 0.47 per eV per atom."]}, "run_times": {"this_calculation": ["r²SCAN single point, 10 runs: from 6 s (6 atoms, 256 k-points, light settings) to 21 s (6 atoms, 256 k-points, spin-polarised, light settings) on 4 vCPUs, summing to 2.2 min.", "r²SCAN single point (12 atoms, 128 k-points, spin-polarised, light settings): 8 s on 16 vCPUs (AMD EPYC).", "r²SCAN relaxation (6 atoms, 320 k-points, 5 steps): 9 s on 4 vCPUs (Intel Xeon 6975P-C).", "r²SCAN single point with band energies (6 atoms, 360 k-points, bands at 317 k-points): 35 s on 4 vCPUs (AMD EPYC 7R32).", "Together these used 14 vCPU-minutes."]}}